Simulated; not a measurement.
{"formula": "WSe2", "space_group": "P6_3/mmc", "property": "point defect", "of": {"defect": "Si on Se's site"}, "method": {"name": "HSE06 supercell at one k-point, with the atoms relaxed from where r²SCAN+rVV10 left them after a search in PBEsol, and corrected for its size, with r²SCAN+rVV10's changes of energy in a larger supercell of 114 atoms", "program": "VASP 6.6.1, with our DFT code for the band gap and the permittivities, and pydefect 0.10.1 for the correction", "known_error": "This sort of defect wasn't checked systematically, but donors' levels deeper than 0.1 eV were 0.3 eV from measured ones on average, and anion vacancies' 0.5 eV; those tests had no larger supercell and no relaxation in the hybrid. This method failed a later check on impurities of many sorts, though it would have passed without the cases in Ge. It missed 11 of 52 measured levels, and we allowed at most a fifth. With each missed one put at a band edge, it was off by 17% of the gap on average, and a guess of mid-gap by 24%. That leaves out 54 more, which it hadn't settled or hadn't been run for. Of the 33 in hosts other than Ge it missed 2, and was off by 9%, against that guess's 24%."}, "notes": ["Charges from +2 to −2 were calculated, in a supercell of 54 atoms whose images lie 9.9 Å apart. There, at one mean-value k-point, away from Γ, VASP relaxed 18 defect structures with PBEsol, and then, with r²SCAN+rVV10, the best at each charge that the defect held. A relaxation stops, often at its first step in the second functional, once it is predicted to gain under 4 meV more in the first or 8 meV in the second, and that gain is counted. One that runs out of steps may have up to 50 meV left. The size correction (after Kumagai and Oba) uses a static permittivity of 6.4 to 14.6 by axis.", "Only the nearest neighbours are listed, so longer bonds may be left out.", "The remaining notes are on the crystal's structure and ground state.", "The gap in r²SCAN+rVV10 is typically 20 to 30% too narrow, by our tests."], "caution": "Some of these results are doubtful; see the notes after them.", "structure": {"cell": {"a": 3.3, "c": 13.149}, "sites": [["W", "2c", "1/3", "2/3", 0.25], ["Se", "4f", "1/3", "2/3", 0.6233]], "relaxed_in": "r²SCAN+rVV10", "starting_structure": "a measured one from the Crystallography Open Database"}, "values": {"host_band_gap_eV": 1.52, "stable_charges": [0, -1, -2], "transition_levels": [{"charges": "0/-1", "above_valence_band_eV": 0.67, "below_conduction_band_eV": 0.85}, {"charges": "-1/-2", "above_valence_band_eV": 1.43, "below_conduction_band_eV": 0.09}], "capture_of_a_carrier": {"charge_before": 0, "captures": "electron", "zero_phonon_line_eV": 0.85, "relaxation_energy_eV": 0.48, "mean_phonon_energy_meV": 35, "huang_rhys_factor": 13.7, "classical_barrier_to_nonradiative_capture_eV": 0.07, "emission_peak_if_radiative_eV": null, "emission_width_at_300_K_eV": null}}, "ground_state": {"method": "r²SCAN+rVV10", "program": "our DFT code", "energy_above_hull_meV_per_atom": 0, "magnetic_order": "none"}, "notes_on_the_results": {"notes": ["VASP then relaxed the perfect cell and four of the defect's structures in HSE06, on the same lattice but without dispersion forces. The perfect cell's atoms moved by up to 0.02 Å, which gained 0.13 eV, and the defect's structures were given the same moves beforehand. The valence-band top is the perfect cell's highest level, moved by r²SCAN's step from its k-point to the true top. The gap of 1.52 eV is HSE06's by our DFT code on r²SCAN's structure, plus the 0.02 eV by which relaxing widened it at the cell's k-point. These values leave out spin–orbit coupling, which narrows the ground state's gap by 0.08 eV.", "With r²SCAN+rVV10, VASP also relaxed the states that are stable or nearly so in a larger supercell, of 114 atoms whose images lie 14.4 Å apart, and corrected them likewise. That changed their energies by −0.04 eV at 0, −0.07 eV at −1 and −0.06 eV at −2. HSE06 wasn't run in that cell, and its energies at those charges are given the same changes.", "As the Fermi level rises through the gap, the defect's charge goes from 0 to −1, then −2. (0/−1) lies 0.67 eV above the valence-band top and 0.85 eV below the conduction-band bottom. (−1/−2) lies 1.43 eV above the valence-band top and 0.09 eV below the conduction-band bottom. No positive state was found to be stable in the gap (though the crossing (+2/0) lies only 0.48 eV inside the valence band).", "Counting from the valence-band top, the study from r²SCAN+rVV10's energies, in HSE06's gap of 1.50 eV on r²SCAN's structure, has (0/−1) at 0.53 eV; (−1/−2) at 1.28 eV.", "At a charge of −2, it has 3 W at 2.52 Å, where Se had 3 W at 2.52 Å. At a charge of −1, with one unpaired electron and 36% of the atoms' spin on one Si, it has 3 W at 2.46 Å, where Se had 3 W at 2.52 Å. At a charge of 0, it has 3 W at 2.38 Å and 1 Se at 2.72 Å, where Se had 3 W at 2.52 Å, and lies 0.4 Å off the site.", "The defect's own relaxation in HSE06 gained 0.02 eV at +2, 0.03 eV at 0, 0.00 eV at −1 and 0.00 eV at −2.", "At a charge of 0 the defect can capture an electron from the conduction-band bottom, which frees 0.85 eV. The atoms then move, by 4.0 amu^½ Å in mass-weighted distance, and give 0.48 eV to phonons, so the emission peaks at 0.38 eV. By the forces that set off that motion, the phonons' mean energy is 35 meV, and so the Huang–Rhys factor is 14. That makes the band 0.30 eV wide at half its height in the cold, and 0.40 eV at 300 K. The two states' parabolas cross 0.07 eV up, which is the classical barrier to capture without light. Any error in HSE06's gap passes into these energies. Stiff modes rule the phonons' mean energy, so the Huang–Rhys factor is a lower bound. By these energies so much of what the capture frees goes to phonons that it would hardly give light, so its peak and width are only for information. In our one test, HSE06 put the emission of C in GaN 0.6 eV too low.", "That near the conduction-band bottom, and at so high a charge, (−1/−2) may not lie in the gap at all, given the error of the correction for the cell's size.", "The functionals r²SCAN+rVV10 and HSE06 agree that this defect can turn negative (an acceptor level), and that it is stable at a charge of 0, −1 and −2. A level counts here however deep it is, and needn't dope the crystal. Of the levels that can be compared, (0/−1) differs most: r²SCAN+rVV10 and HSE06 put it 35% and 44% of the way up their gaps, and differ by 9% of the gap. These results aren't independent: the hybrid starts from r²SCAN+rVV10's structures and spins and tries no other charge, and r²SCAN+rVV10 takes HSE06's band edges. The defect wasn't calculated in DD-RSH-CAM.", "Across a series of dopants on Se's site in this crystal, r²SCAN+rVV10 and HSE06 mostly agree on the trend of the levels that both give as values. Among 6 dopants, 19 pairs of those levels have the same charges and lie at least 5% of the gap apart in some functional, and both put 18 of these pairs in the same order. That leaves out any level that one of them doesn't settle, on which they may agree less. On whether a dopant can turn positive, negative, both or neither anywhere in the gap, they agree for 8 of the 8 whose stable charges both give. DD-RSH-CAM has too few of those levels to be compared."]}, "run_times": {"this_property": ["Our DFT code, r²SCAN single point, 2 runs (6 atoms): 4 s (363 k-points) and 6 s (98 k-points) on 4 vCPUs.", "Our DFT code, r²SCAN single point with band energies, 3 runs (6 atoms): from 4 s (98 k-points, bands at 27 k-points) to 15 s (243 k-points, bands at 4 k-points) on 4 vCPUs, summing to 28 s.", "Our DFT code, HSE06 single point with band energies (6 atoms, 128 k-points, bands at 3 k-points): 21 s on 16 vCPUs (AMD EPYC).", "Our DFT code, r²SCAN DFPT Γ-point phonons, permittivity and Born charges with their ground state (6 atoms, 128 k-points, further k-points of its own for the field's response): 44 s on 4 vCPUs (AMD EPYC 9R45).", "pydefect, finite-size charge corrections, 24 runs: 2 to 3 s each on 4 vCPUs (AMD EPYC), summing to 52 s.", "Its runs, timed or not, include those on the perfect crystal, and the semilocal search for the defect's structures."]}}